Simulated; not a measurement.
{"formula": "La3SbO7", "space_group": "Cmcm", "property": "dielectric response", "method": {"name": "r²SCAN perturbation theory, at 0 K", "program": "dft", "known_error": "In our tests against measurements, in r²SCAN, electronic permittivities of main-group and closed-shell compounds were typically 4% too high (65 crystals), and static ones from 20 to 40 were 16% off (20, mostly measured at room temperature)."}, "notes": ["The indices and the reflectance, at normal incidence, hold well below the gap and above the vibrations, and the polarisability is by Clausius and Mossotti's relation. A single permittivity is a mean over directions, and the single index and the reflectance follow from the mean electronic permittivity. The principal indices are listed lowest first, and the birefringence is their spread.", "Tensors have x along a and y in the plane of a and b, and a Born tensor is that of the atom at its site's listed position, with a row for each direction of the field. An element's sites are numbered in the structure's order.", "The listed frequencies are harmonic, at Γ and transverse, with each degenerate set given once. Stability away from Γ wasn't calculated.", "The values leave out spin–orbit coupling.", "The remaining notes are on the crystal's structure and ground state.", "The gap in r²SCAN is typically 20 to 30% too narrow, by our tests."], "caution": "The crystal's structure or ground state is in some doubt; see the notes after the results.", "values": {"static_permittivity": 30.2, "electronic_permittivity": 4.18, "ionic_permittivity": 26.0, "refractive_index": 2.04, "principal_refractive_indices": [2.021, 2.055, 2.057], "birefringence": 0.036, "reflectance_below_the_gap": 0.118, "electronic_polarisability_Å3_per_formula_unit": 20.3, "static_permittivity_tensor": [[19.2, 0, 0], [0, 50.7, 0], [0, 0, 20.7]], "electronic_permittivity_tensor": [[4.22, 0, 0], [0, 4.09, 0], [0, 0, 4.23]], "born_charges_e": [{"site": "La1", "mean": 4.14, "tensor": [[3.94, 0, 0], [0, 3.71, 0.15], [0, 0.27, 4.78]]}, {"site": "La2", "mean": 4.15, "tensor": [[4.47, 0.44, 0], [0.36, 3.98, 0], [0, 0, 3.98]]}, {"site": "Sb", "mean": 4.9, "tensor": [[4.73, 0, 0], [0, 4.94, -0.11], [0, -0.64, 5.02]]}, {"site": "O1", "mean": -2.36, "tensor": [[-2.12, 0, 0], [0, -1.6, 0], [0, 0, -3.36]]}, {"site": "O2", "mean": -2.79, "tensor": [[-2.85, -0.02, 0], [0.08, -2.92, 0], [0, 0, -2.61]]}, {"site": "O3", "mean": -2.35, "tensor": [[-2.45, 0.48, -0.13], [0.46, -2.29, 0.09], [-0.19, 0.1, -2.3]]}], "infrared_active_frequencies_cm-1": [43, 50, 94, 107, 124, 127, 138, 142, 168, 192, 211, 240, 248, 271, 282, 283, 304, 332, 340, 349, 354, 405, 423, 479, 493, 556, 575, 584, 654], "permittivity_that_each_adds": [10.5, 0.43, 0.11, 0.01, 3.2, 0.38, 0.02, 0.57, 2.33, 0.0, 0.0, 2.93, 0.07, 1.52, 0.31, 0.14, 0.38, 0.35, 0.69, 0.26, 1.21, 0.01, 0.0, 0.07, 0.03, 0.05, 0.2, 0.15, 0.07], "other_optical_frequencies_cm-1": [82, 88, 107, 116, 121, 132, 133, 166, 169, 172, 187, 226, 241, 243, 293, 301, 307, 318, 321, 336, 353, 362, 365, 391, 434, 438, 438, 503, 522, 549, 554, 601, 653, 725], "highest_polar_longitudinal_frequency_cm-1": 691}, "structure": {"cell": {"a": 11.181, "b": 7.618, "c": 7.765}, "sites": [["La", "4a", 0, 0, 0], ["La", "8g", 0.2275, 0.2968, 0.25], ["Sb", "4b", 0, 0.5, 0], ["O", "4c", 0, 0.4242, 0.25], ["O", "8g", 0.1305, 0.0236, 0.25], ["O", "16h", 0.1243, 0.3167, 0.5345]], "relaxed_in": "r²SCAN", "starting_structure": "a calculated one from the Materials Project"}, "ground_state": {"method": "r²SCAN", "program": "dft", "energy_above_hull_meV_per_atom": 0, "magnetic_order": "none"}, "notes_on_the_results": {"notes": ["Of the 26.0 that the ions add to the mean permittivity, 10.5 comes from the vibration at 43 cm⁻¹ (kinetic energy 81% La and 12% O), 3.20 from that at 124 cm⁻¹ (60% La and 30% O) and 2.93 from that at 240 cm⁻¹ (85% O). The polar vibrations' mean frequency, weighted by what each adds and taken over inverse squares, is 64 cm⁻¹.", "The lowest optical vibration's kinetic energy is 81% La and 12% O, and the highest one's 100% O.", "The structure's symmetry forbids piezoelectricity.", "The remaining notes are on the crystal's structure and ground state.", "Learned potentials relaxed some other structures of this formula and put them higher, and DFT didn't calculate them, so one may still be lower."]}, "run_times": {"this_property": ["r²SCAN DFPT Γ-point phonons, permittivity and Born charges with their ground state (22 atoms, 36 k-points, 192-point k-mesh for the field's response in a reduced basis): 6.4 min on 16 vCPUs (AMD EPYC)."]}}